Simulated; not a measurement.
{"formula": "V2CS2", "space_group": "P-3m1", "property": "one free layer's structure and bands, and the energy to peel it off the crystal", "method": {"name": "r²SCAN+rVV10", "program": "dft", "known_error": "In our tests its exfoliation energies lay within the wide scatter of measurements for three crystals and 35% under the one measurement for a fourth, and of gapless layers only graphene has been compared, whose work function it put 0.3 eV too low."}, "notes": ["The layer's values leave out spin–orbit coupling.", "The shortest contact between the crystal's layers is S–S.", "The layer was relaxed with about 14 Å of vacuum between its images, keeping its symmetry, and wasn't tested for distortions or unstable vibrations. Its cell is converged to about 0.3% by its stress, with any steps made between relaxations in fixed cells.", "The space group and the ground state are the bulk crystal's, as are the sizes of the errors in the later notes, though their warnings about the method hold for the layer too."], "structure": {"free_layer": {"layer_group_in_its_standard_setting": "p-3m1", "cell": {"a": 3.052, "b": 3.052, "gamma": 120.0}, "columns": ["element", "x", "y", "height_Å"], "atoms": [["V", 0.3333, 0.6667, -1.085], ["V", 0.6667, 0.3333, 1.085], ["C", 0.0, 0.0, 0.0], ["S", 0.6667, 0.3333, -2.649], ["S", 0.3333, 0.6667, 2.649]], "relaxed_in": "r²SCAN+rVV10"}, "bulk_crystal": {"cell": {"a": 3.052, "c": 8.413}, "sites": [["V", "2d", "1/3", "2/3", 0.1291], ["C", "1a", 0, 0, 0], ["S", "2d", "1/3", "2/3", 0.6854]], "relaxed_in": "r²SCAN+rVV10", "starting_structure": "a calculated one from the Alexandria database"}}, "values": {"exfoliation_energy_meV_per_Å2": 25.9, "exfoliation_energy_meV_per_atom": 42, "layer_band_gap_eV": 0.0, "layer_states_at_fermi_level_per_eV_per_atom": 0.3, "layer_work_function_eV": 5.7, "layer_magnetic_order": "none", "layer_thickness_between_outermost_nuclei_Å": 5.3, "layer_strain_when_freed_percent": 0.0, "layer_spacing_in_the_crystal_Å": 8.41, "shortest_contact_between_layers_Å": 3.58}, "ground_state": {"method": "r²SCAN+rVV10", "program": "dft", "energy_above_hull_meV_per_atom": 184, "magnetic_order": "none"}, "run_times": {"this_property": ["r²SCAN+rVV10 single point, 8 runs (5 atoms): from 7 s (324 k-points, cell with vacuum) to 34 s (2,592 k-points) on 4 vCPUs (AMD EPYC), summing to 2.4 min.", "r²SCAN+rVV10 single point (5 atoms, 2,592 k-points): 13 s on 16 vCPUs (AMD EPYC).", "r²SCAN+rVV10 relaxation in a fixed cell, 2 runs (5 atoms, 324 k-points, cell with vacuum, 4 steps): 8 to 10 s each on 16 vCPUs (AMD EPYC).", "r²SCAN+rVV10 single point with band energies (5 atoms, 324 k-points, bands at 192 k-points, cell with vacuum): 9 s on 16 vCPUs (AMD EPYC).", "Together these used 20 vCPU-minutes."]}}